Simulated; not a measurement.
{"material": "amorphous In₆₈Zn₃₂ oxide", "family": "amorphous oxide semiconductors", "design": {"base": "In", "second": "Zn", "second_percent": 32, "third": null, "third_percent": 0, "fourth": null, "fourth_percent": 0}, "nominal_atomic_percent": {"In": 29.06, "O": 57.26, "Zn": 13.68}, "method": "One cell of this glass, which learned potentials quenched from the melt and DFT then relaxed. One cell's values scatter about the glass's. Springs kept the hot anions from pairing. So fast a quench leaves more disorder than a real glass has, and the composition may really crystallise or unmix. VASP then calculated the cells in r²SCAN+rVV10 at one k-point, without spin. A cell counts as relaxed if no force is over 0.15 eV/Å. A learned potential proposes how the ions follow a strain or a field, and directions in which it slides are pinned. That can leave one cell's modulus a fifth too high. The moduli are Voigt's averages, an upper bound. Neighbours are counted within 1.32 times the cation's usual distance to its three nearest anions, and their means are over the cations. The mean bond length averages each kind of bond's median. The formation energy is from the elements' crystals and molecules, whose runs had their own cutoff and k-meshes, with no correction. The electrons' responses are plain r²SCAN's. ε∞ is from our DFT code, by perturbation theory on a 3×3×3 mesh, with the cells as VASP had relaxed them. The ions' part of κ is VASP's, with Born charges from a finite field at one k-point. The spectrum is VASP's, of independent electrons on a 3×3×3 mesh, with the empty bands raised by HSE06's shift. Tauc's line is fitted where α is 30,000 to 200,000 per cm, and no gap is given where it ends well below the cells' lowest transitions. The index is at 633 nm, from our DFT code's ε∞, with that spectrum's dispersion.", "check_against_measurements": {"summary": "Against measurements on dense films and bulk glasses of oxides and oxynitrides, this method's mean error, and its root-mean-square error in a change, were: density 1% low and 5% (45 cases); Young's modulus 18% low and 21% (29 cases); index 1% high and 3% (34 cases); dielectric constant κ 3% low and 37% (76 cases); Tauc gap 13% low and 23% (31 cases, and 1 with no value). Over amorphous materials of all sorts, they were 1% high and 2% for 50 bond lengths, and 1% high and 13% for 53 coordination numbers. No formation energy or thermal conductivity was compared. Those cases had ε∞ from VASP's finite field at one k-point, so the index and κ with our DFT code's ε∞ haven't been compared with measurements.", "properties": {"density": {"bar": "met", "least_change_taken_as_resolved": "12%"}, "Young's modulus": {"bar": "missed, with an error in a change of 21% (23% among films), against a bar of 11% and 64% for predicting no change", "least_change_taken_as_resolved": "26%"}, "refractive index": {"bar": "missed, with an error in a change of 4.1% among films, against a bar of 3.5% and 19% for predicting no change", "least_change_taken_as_resolved": "7%"}, "dielectric constant κ": {"bar": "missed, with an error in a change of 37% (45% among films), against a bar of 15% and 90% for predicting no change", "least_change_taken_as_resolved": "57%"}, "mean bond length": {"bar": "missed, with an error in a change of 2.7% among films, against a bar of 2% and 22% for predicting no change", "least_change_taken_as_resolved": "4%"}, "mean coordination number": {"bar": "missed, with an error in a change of 13% (15% among films), against a bar of 10% and 69% for predicting no change", "least_change_taken_as_resolved": "17%"}}}, "atoms_in_the_cell": {"In": 30, "O": 59, "Zn": 14}, "density_g_per_cm3": 6.549, "youngs_modulus_gpa": 106.863, "mean_coordination": 5.136, "mean_bond_length_angstrom": 2.109, "formation_energy_ev_per_atom": -1.709, "static_dielectric_constant": 14.8, "refractive_index": 2.247, "bulk_modulus_gpa": 120.421, "shear_modulus_gpa": 39.518, "electronic_dielectric_constant": 4.584, "hse06_gap_between_levels_at_gamma_ev": 1.921, "failures": [], "structure_from_the_learned_potential": {"cubic_cell_side_angstrom": 11.052, "positions_angstrom": {"In": [[7.386, 5.095, 5.599], [10.043, 3.427, 3.86], [10.32, 3.992, 7.093], [10.984, 9.957, 7.813], [7.49, 3.385, 1.248], [9.199, 9.236, 2.917], [2.783, 0.404, 6.777], [4.583, 5.522, 1.124], [4.913, 6.656, 8.63], [3.792, 3.459, 9.116], [2.113, 8.912, 9.856], [7.106, 9.463, 9.133], [4.605, 9.171, 1.198], [7.519, 6.875, 0.386], [10.121, 4.787, 10.586], [1.758, 4.2, 1.234], [8.849, 1.58, 9.326], [1.569, 10.185, 1.979], [10.506, 1.425, 1.291], [6.674, 1.815, 6.992], [9.807, 7.095, 8.24], [1.941, 5.428, 4.217], [4.393, 1.644, 1.165], [4.972, 3.199, 3.887], [7.225, 0.255, 4.034], [1.438, 1.315, 9.679], [7.212, 4.477, 8.957], [1.8, 6.29, 7.459], [6.406, 7.903, 3.502], [10.073, 9.615, 10.904]], "O": [[9.029, 0.388, 0.154], [10.631, 0.836, 8.671], [3.578, 1.559, 10.261], [5.661, 7.322, 1.366], [3.566, 10.95, 1.952], [4.585, 8.888, 3.281], [5.904, 5.723, 10.275], [8.571, 5.206, 1.094], [8.455, 3.115, 7.742], [3.289, 2.892, 2.334], [1.999, 10.51, 8.529], [8.512, 3.328, 10.383], [0.186, 6.501, 3.65], [8.246, 7.439, 2.491], [3.314, 4.471, 10.879], [0.932, 3.747, 3.205], [2.918, 6.817, 5.62], [7.209, 0.471, 8.796], [6.266, 5.542, 7.369], [6.524, 3.172, 5.364], [8.154, 8.759, 10.767], [0.265, 5.749, 0.942], [0.049, 8.532, 9.478], [2.58, 8.585, 0.758], [7.131, 9.935, 2.376], [3.588, 5.068, 7.76], [2.899, 1.705, 5.17], [1.64, 8.791, 3.548], [3.619, 4.294, 4.955], [5.802, 4.179, 2.18], [5.766, 2.865, 8.73], [2.974, 7.411, 8.829], [5.944, 6.259, 4.665], [8.08, 0.507, 5.995], [8.591, 6.101, 9.605], [1.059, 4.733, 6.141], [5.468, 1.187, 3.512], [0.784, 10.945, 0.099], [6.639, 9.398, 5.122], [3.616, 9.959, 5.556], [0.731, 0.852, 2.792], [5.593, 10.188, 10.668], [10.802, 8.863, 1.637], [2.779, 5.913, 2.268], [0.043, 5.246, 8.685], [2.321, 2.336, 7.966], [0.351, 7.799, 6.877], [9.282, 0.152, 3.575], [8.9, 5.093, 4.122], [0.533, 10.676, 5.98], [9.565, 8.596, 4.906], [9.175, 5.797, 6.646], [6.367, 1.707, 0.628], [10.473, 2.519, 5.617], [0.47, 2.866, 11.052], [9.101, 2.588, 2.267], [8.919, 9.075, 7.888], [4.935, 0.474, 7.376], [5.728, 8.485, 8.005]], "Zn": [[5.237, 0.788, 9.373], [9.994, 6.669, 5.119], [0.506, 8.909, 5.083], [3.248, 8.31, 4.532], [1.226, 7.286, 1.989], [9.69, 6.032, 2.456], [8.279, 9.499, 6.119], [10.073, 0.672, 5.289], [7.149, 10.975, 0.752], [5.273, 9.69, 6.553], [4.561, 5.697, 5.942], [2.452, 3.319, 6.255], [1.955, 2.062, 3.573], [4.17, 10.84, 3.895]]}}, "structure_relaxed_by_dft": {"cubic_cell_side_angstrom": 11.038, "positions_angstrom": {"In": [[7.381, 5.08, 5.605], [10.025, 3.414, 3.861], [10.316, 3.986, 7.089], [10.979, 9.939, 7.802], [7.47, 3.381, 1.241], [9.195, 9.224, 2.916], [2.773, 0.404, 6.763], [4.57, 5.522, 1.125], [4.902, 6.641, 8.619], [3.78, 3.45, 9.103], [2.121, 8.908, 9.849], [7.089, 9.45, 9.119], [4.609, 9.168, 1.211], [7.516, 6.867, 0.394], [10.109, 4.775, 10.577], [1.754, 4.194, 1.235], [8.838, 1.58, 9.309], [1.571, 10.173, 1.974], [10.478, 1.419, 1.303], [6.665, 1.804, 6.982], [9.798, 7.09, 8.239], [1.929, 5.428, 4.212], [4.381, 1.646, 1.163], [4.951, 3.186, 3.883], [7.223, 0.26, 4.014], [1.433, 1.315, 9.669], [7.203, 4.47, 8.949], [1.798, 6.286, 7.45], [6.407, 7.89, 3.5], [10.058, 9.602, 10.88]], "O": [[9.014, 0.385, 0.15], [10.616, 0.822, 8.666], [3.558, 1.557, 10.25], [5.657, 7.315, 1.367], [3.557, 10.938, 1.949], [4.589, 8.88, 3.286], [5.892, 5.706, 10.27], [8.559, 5.192, 1.099], [8.44, 3.115, 7.721], [3.273, 2.894, 2.325], [1.997, 10.499, 8.52], [8.502, 3.322, 10.369], [0.186, 6.507, 3.653], [8.246, 7.426, 2.49], [3.3, 4.472, 10.859], [0.917, 3.746, 3.196], [2.912, 6.807, 5.62], [7.203, 0.465, 8.776], [6.261, 5.544, 7.364], [6.5, 3.169, 5.362], [8.143, 8.747, 10.75], [0.267, 5.743, 0.94], [0.057, 8.511, 9.469], [2.588, 8.563, 0.76], [7.116, 9.922, 2.363], [3.578, 5.051, 7.744], [2.934, 1.7, 5.15], [1.646, 8.788, 3.537], [3.607, 4.299, 4.935], [5.78, 4.16, 2.17], [5.753, 2.864, 8.711], [2.975, 7.408, 8.815], [5.947, 6.247, 4.66], [8.072, 0.516, 5.971], [8.58, 6.096, 9.601], [1.051, 4.735, 6.128], [5.462, 1.185, 3.494], [0.788, 10.926, 0.098], [6.641, 9.388, 5.11], [3.595, 9.936, 5.558], [0.733, 0.852, 2.79], [5.573, 10.165, 10.645], [10.79, 8.854, 1.627], [2.777, 5.906, 2.271], [0.05, 5.237, 8.68], [2.305, 2.327, 7.946], [0.351, 7.795, 6.865], [9.282, 0.161, 3.548], [8.887, 5.082, 4.129], [0.551, 10.669, 5.975], [9.56, 8.595, 4.906], [9.16, 5.792, 6.654], [6.35, 1.71, 0.602], [10.464, 2.51, 5.619], [0.45, 2.86, 0.001], [9.063, 2.577, 2.275], [8.91, 9.07, 7.892], [4.928, 0.476, 7.357], [5.718, 8.467, 7.991]], "Zn": [[5.23, 0.791, 9.366], [9.974, 6.663, 5.12], [0.52, 8.889, 5.076], [3.251, 8.288, 4.522], [1.229, 7.283, 1.971], [9.689, 6.02, 2.458], [8.274, 9.493, 6.122], [10.071, 0.664, 5.279], [7.139, 10.962, 0.74], [5.266, 9.672, 6.532], [4.562, 5.687, 5.936], [2.462, 3.324, 6.249], [1.947, 2.064, 3.58], [4.148, 10.834, 3.902]]}}, "run_times": ["r²SCAN response to a field in our DFT code, 4 runs (103 atoms): 30 to 35 s each on one H100."]}